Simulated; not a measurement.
{"formula": "Cs3Ge2I4Br3", "space_group": "Immm", "property": "Bader charges", "method": {"name": "r²SCAN+rVV10, with Bader's analysis of the density", "program": "our DFT code", "known_error": "In our tests on over 100 crystals, our DFT code's and VASP's mean charges of an element differed by 0.01 e in the median, and by about 0.3 e at most, in perchlorates, where our DFT code's match a calculation with all the electrons."}, "notes": ["Sites are numbered by element in the order of the structure's list, and are given only where an element's atoms differ by 0.05 e or more.", "A Bader charge is not an oxidation state: in a salt it's usually smaller, and in an alloy it also counts how the atoms share the space.", "Our own script averages the atoms' charges, and gives any maximum of the density on a bond between two like atoms of a non-metal or metalloid to those atoms.", "The values leave out spin–orbit coupling."], "caution": "The crystal's structure or ground state is in some doubt; see the notes after the results.", "values": {"mean_charges_e": {"Cs": 0.84, "Ge": 0.87, "I": -0.59, "Br": -0.63}, "charges_of_unlike_sites_e": {"I1": -0.66, "I2": -0.52}, "mean_basin_volumes_Å3": {"Cs": 40.2, "Ge": 17.9, "I": 50.9, "Br": 37.5}}, "structure": {"cell": {"a": 5.54, "b": 5.829, "c": 29.884}, "sites": [["Cs", "2a", 0, 0, 0], ["Cs", "4i", 0, 0, 0.1786], ["Ge", "4i", 0, 0, 0.4059], ["I", "4i", 0, 0, 0.3062], ["I", "4j", 0.5, 0, 0.0906], ["Br", "2c", 0.5, 0.5, 0], ["Br", "4j", 0.5, 0, 0.4075]], "relaxed_in": "r²SCAN+rVV10", "starting_structure": "a calculated one from the Alexandria database"}, "ground_state": {"method": "r²SCAN+rVV10", "program": "our DFT code", "energy_above_hull_meV_per_atom": 16, "magnetic_order": "none"}, "notes_on_the_results": {"notes": ["The basins leave out 2% of the cell, where the density is under 0.001 electrons per bohr³.", "The remaining notes are on the crystal's structure and ground state.", "The crystal's relaxation began in space group Imm2 with 12 atoms in the primitive cell, and ended within 0.03 Å of the higher symmetry of space group Immm.", "At its size, the gap in r²SCAN+rVV10 is typically 20 to 40% too narrow, by our tests, and can be under half the real one."]}, "run_times": {"this_property": ["Our DFT code, r²SCAN+rVV10 single point with Bader charges (12 atoms, 80 k-points): 59 s on 4 vCPUs (Intel Xeon)."]}}